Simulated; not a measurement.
{"formula": "KSr2RuO5", "space_group": "Immm", "property": "Bader charges", "method": {"name": "r²SCAN, with Bader's analysis of the density", "program": "our DFT code", "known_error": "In our tests on over 100 crystals, our DFT code's and VASP's mean charges of an element differed by 0.01 e in the median, and by about 0.3 e at most, in perchlorates, where our DFT code's match a calculation with all the electrons."}, "notes": ["Sites are numbered by element in the order of the structure's list, and are given only where an element's atoms differ by 0.05 e or more.", "A Bader charge is not an oxidation state: in a salt it's usually smaller, and in an alloy it also counts how the atoms share the space.", "Our own script averages the atoms' charges, and gives any maximum of the density on a bond between two like atoms of a non-metal or metalloid to those atoms.", "The remaining notes are on the crystal's structure and ground state.", "r²SCAN can choose the wrong magnetic order, or give one to a crystal that really has none."], "caution": "The crystal's structure or ground state is in some doubt; see the notes after the results.", "values": {"mean_charges_e": {"K": 0.85, "Sr": 1.57, "Ru": 2.09, "O": -1.22}, "charges_of_unlike_sites_e": {"O1": -1.1, "O2": -1.24}, "mean_basin_volumes_Å3": {"K": 19.3, "Sr": 16.8, "Ru": 9.8, "O": 14.6}}, "structure": {"cell": {"a": 3.882, "b": 6.127, "c": 11.411}, "sites": [["K", "2a", 0, 0, 0], ["Sr", "4j", 0.5, 0, 0.2796], ["Ru", "2c", 0.5, 0.5, 0], ["O", "2d", 0.5, 0, 0.5], ["O", "8l", 0, 0.2182, 0.3728]], "relaxed_in": "r²SCAN", "starting_structure": "a calculated one from the Alexandria database"}, "ground_state": {"method": "r²SCAN", "program": "our DFT code", "energy_above_hull_meV_per_atom": 0, "magnetic_order": "antiferromagnetic"}, "notes_on_the_results": {"notes": ["The remaining notes are on the crystal's structure and ground state.", "Without a U, the gap in r²SCAN of a compound with moments on an open d shell can be several times too narrow.", "The ground state leaves out spin–orbit coupling, which is strong on Ru, and can change or remove the moments, and with them the order and any gap."]}, "run_times": {"this_property": ["Our DFT code, r²SCAN single point with Bader charges (18 atoms, 150 k-points, spin-polarised): 30 s on 16 vCPUs (Intel Xeon)."]}}